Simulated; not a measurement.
{"formula": "Sr3FeScO6", "space_group": "R-3c", "property": "magnetic ground state among collinear orders", "method": {"name": "r²SCAN+U (U = 2.5 eV on Fe)", "program": "dft", "known_error": "On oxides and halides with a U in our tests, it told rightly whether a magnet has a net moment or is an antiferromagnet in 158 of 184, missed measured ordered moments by 0.3 μB on average, and gave an order to 10 of 11 that really have none. Its competing phases and elements may have used any of our builds. Put on one zero, their energies agreed within 0.13 meV per atom in nine of ten, but about one magnetic run in fifty ended in another state."}, "notes": ["The moments are spins alone, and a site's is that within a sphere whose radius is about 0.4 of its atom's shortest bond.", "In our tests on oxides, the gap in r²SCAN with a U missed measured ones by 0.5 eV on average, and was about as often too wide as too narrow."], "caution": "Some of these results are doubtful; see the notes after them.", "structure": {"cell": {"a": 9.741, "c": 10.996}, "sites": [["Sr", "18e", 0.3661, 0, 0.25], ["Fe", "6b", 0, 0, 0], ["Sc", "6a", 0, 0, 0.25], ["O", "36f", 0.02, 0.1714, 0.3828]], "relaxed_in": "r²SCAN+U (U = 2.5 eV on Fe)", "starting_structure": "a guess, made by putting other elements into another crystal's structure, and relaxing or resizing it with learned potentials"}, "values": {"magnetic_order": "antiferromagnetic", "kind_of_order_is_decided_in_this_method": true, "net_moment_μB_per_formula_unit": 0.0, "site_moments_μB": {"Fe": [3.95, -3.95], "O": [0.11, -0.11]}, "list_of_orders": [{"order": "the ground state's order (spins opposed in half of the Fe–Fe pairs at 5.50 Å, half at 5.92 Å and all at 6.71 Å)", "energy_meV_per_magnetic_atom": -2.8}, {"order": "spins opposed in all of the Fe–Fe pairs at 5.50 Å, 1/3 at 5.92 Å and 2/3 at 6.71 Å", "energy_meV_per_magnetic_atom": -2.8}, {"order": "spins opposed in all of the Fe–Fe pairs at 5.50 Å, all at 5.92 Å and none at 6.71 Å", "energy_meV_per_magnetic_atom": -2.3}, {"order": "spins opposed in half of the Fe–Fe pairs at 5.50 Å, half at 5.92 Å and 1/3 at 6.71 Å", "energy_meV_per_magnetic_atom": -1.8}, {"order": "parallel spins", "energy_meV_per_magnetic_atom": 0}]}, "ground_state": {"method": "r²SCAN+U", "program": "dft", "energy_above_hull_meV_per_atom": 11}, "notes_on_the_results": {"notes": ["By their coarse meshes of k-points, the list's energies can be several meV off.", "Spins are opposed in half of the Fe–Fe pairs at 5.50 Å and in half at 5.92 Å. The spins form (001) layers 1.8 Å apart, two up and two down.", "This is the lowest state found from seven collinear starts. The list's distances and energies, per Fe, are from rougher runs with fewer k-points, on the structure relaxed from parallel spins. With the full k-points, and relaxed only where that promised a gain, this state lies 2.8 meV per Fe below parallel spins. Relaxing this order promised next to no gain, so its structure is the one to which the parallel start relaxed. The list leaves out further states, from −1.8 up."]}}